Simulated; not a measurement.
{"formula": "RbNaCaCl4", "space_group": "Imma", "property": "spin–orbit splittings at the band edges", "method": {"name": "r²SCAN with spin–orbit coupling", "program": "dft", "known_error": "In our tests on 11 semiconductors with no atom heavier than tellurium, r²SCAN's split-off energies were typically 5% under the measured ones (in Carrier and Wei, arXiv:cond-mat/0403409), while its gaps are usually too narrow, and its spin splittings have had only one test against measurement (Sakano et al., arXiv:1205.3005)."}, "notes": ["The bands, and so the gap, were made self-consistent with spin–orbit coupling, with no atom moved.", "The crystal has an inversion, which with time reversal keeps every level twofold, so no band's spins are split.", "Coordinates of k are in the reciprocal axes of the conventional cell.", "The remaining notes are on the crystal's structure and ground state.", "The gap of a halide in r²SCAN+rVV10 is typically 25 to 35% too narrow, by our tests."], "structure": {"cell": {"a": 8.075, "b": 7.806, "c": 13.737}, "sites": [["Rb", "4e", 0, 0.25, 0.6081], ["Na", "4a", 0, 0, 0], ["Ca", "4c", 0.25, 0.25, 0.25], ["Cl", "8h", 0, 0.0147, 0.2253], ["Cl", "8i", 0.2357, 0.25, 0.0512]], "relaxed_in": "r²SCAN+rVV10", "starting_structure": "a calculated one from the Alexandria database"}, "values": {"r²SCAN_gap_without_the_coupling_eV": 5.42, "r²SCAN_gap_with_the_coupling_eV": 5.42, "valence_top_at": "zone-boundary point k = (0, 0, 1)", "conduction_bottom_at": "Γ", "valence_spin_splitting_meV": 0, "valence_spin_splitting_coefficient_α_eV_Å": 0, "conduction_spin_splitting_meV": 0, "conduction_spin_splitting_coefficient_α_eV_Å": 0}, "ground_state": {"method": "r²SCAN+rVV10", "program": "dft", "energy_above_hull_meV_per_atom": 92, "magnetic_order": "none"}, "notes_on_the_results": {"notes": ["Without the coupling, neither edge is a threefold level that lies clear of the other bands, so no split-off energy is given."]}, "run_times": {"this_property": ["r²SCAN single point, 2 runs (14 atoms): 12 s (3×3×3 k-mesh) and 21 s (96 k-points) on 4 vCPUs (Intel Xeon).", "r²SCAN single point with band energies (14 atoms, 3×3×3 k-mesh, bands at 58 k-points): 6 s on 16 vCPUs (AMD EPYC).", "r²SCAN single point with band energies (14 atoms, 3×3×3 k-mesh, bands at 15 k-points): 17 s on 4 vCPUs (Intel Xeon).", "r²SCAN+SOC single point with band energies (14 atoms, 3×3×3 k-mesh, with a search for the band edges over many further k-points): 15 s on 16 vCPUs (Intel Xeon).", "Together these used 8.9 vCPU-minutes."]}}